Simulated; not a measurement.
{"formula": "Ca2Mg3Pd", "space_group": "R-3m", "property": "plasma frequency and Fermi velocity", "method": {"name": "r²SCAN", "program": "The DFT code and BoltzTraP2 26.3.1", "known_error": "In our tests on 28 metals, its plasma frequencies missed the measured ones by 13% in the median and were mostly too high, most of all in the magnets Fe and FeSn, at 1.7 and 2.6 times the measured."}, "notes": ["BoltzTraP2 interpolated the bands from 2736 irreducible k-points. The sums over the Fermi surface are at 300 K, without spin–orbit coupling. The plasma frequency is Drude's, unscreened. All electrons are taken to have one mean free path λ, which isn't calculated. Correlations that make electrons heavier are left out."], "structure": {"cell": {"a": 5.994, "c": 14.224}, "sites": [["Ca", "6c", 0, 0, 0.3728], ["Mg", "9d", 0.5, 0, 0.5], ["Pd", "3a", 0, 0, 0]], "relaxed_in": "r²SCAN", "starting_structure": "a calculated one from the Alexandria database"}, "values": {"plasma_frequency_eV": 5.07, "rms_fermi_velocity_1e5_m_per_s": 6.5, "resistivity_times_mean_free_path_1e-16_ohm_m2": 13.9, "lowest_plasma_frequency_eV": 4.99, "highest_plasma_frequency_eV": 5.12, "resistivity_times_mean_free_path_along_best_axis_1e-16_ohm_m2": 13.5, "resistivity_times_mean_free_path_along_worst_axis_1e-16_ohm_m2": 14.6}, "ground_state": {"method": "r²SCAN", "program": "dft", "energy_above_hull_meV_per_atom": 81, "magnetic_order": "none"}, "notes_on_the_results": {"notes": ["The plasma frequency is 5.12 eV in the ab plane and 4.99 along c, with a root mean square of 5.07. On their own k-mesh, these sums have 0.57 states per eV and atom at the Fermi level.", "The resistivity times λ is 13.5 × 10⁻¹⁶ Ω m² in the ab plane and 14.6 along c, with a harmonic mean of 13.9."]}, "run_times": {"this_property": ["r²SCAN single point with band energies, 2 runs (6 atoms, 7×7×7 k-mesh): 13 s (bands at 65 k-points) and 19 s (bands at 146 k-points) on 4 vCPUs (AMD EPYC).", "r²SCAN single point with band energies, 8 runs (6 atoms, 7×7×7 k-mesh): from 7 s (bands at 320 k-points) to 18 s (bands at 1,368 k-points) on 16 vCPUs (AMD EPYC), summing to 93 s.", "BoltzTraP2, band interpolation and Boltzmann transport, 5 runs (6 atoms, 6 bands): from 8 s (146 irreducible k-points) to 65 s (2,736 irreducible k-points) on 4 vCPUs (AMD EPYC), summing to 1.8 min.", "Together these used 34 vCPU-minutes."]}}